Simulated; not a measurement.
{"property": "adsorption energy", "adsorbate": "SiCl4", "adsorbate_name": "silicon tetrachloride", "adsorbate_formula": "Cl4Si", "surface": "bare Cu(100)", "series": ["Adsorption of the chlorosilanes on bare Cu(100), changing the number of Cl", "Adsorption of the methylchlorosilanes on bare Cu(100), changing the number of Cl", "Adsorption of the compounds SiX4 on bare Cu(100), changing the ligands", "Adsorption of the compounds MCl4 on bare Cu(100), changing the central atom M", "Adsorption of SiCl4 on bare Cu, changing the face"], "definition": "The energy of the slab with one adsorbate, less those of the relaxed clean slab and the free adsorbate, so that a negative one means binding. It has no zero-point, thermal or spin–orbit term.", "method": "Plane-wave PAW DFT, with a dipole correction and Gaussian smearing of 0.2 eV, extrapolated to none. r²SCAN+rVV10 relaxed the slabs at a cutoff of 570 eV with a shifted 2×2 mesh, and their energies are single points with a shifted 4×4 mesh. rev-vdW-DF2 and vdW-DF2 each relaxed the lowest structure and its references again, with no search of its own (so a looser form may be lower in it) and with the slab scaled to its own lattice, at 510 eV (570 for vdW-DF2). The free adsorbate is in a box, at Γ with 0.01 eV of smearing. The DFT code's cutoffs are the middle of a smooth edge, and its single points have its search for lower electronic states. The slab's runs have no spin.", "slab": "The slab was cut from the bulk crystal, with 4 atomic layers. The lowest 2 are held at the bulk's places. Its cell has 64 Cu, and one adsorbate on one side, which is 0.99 per nm².", "search": "The learned potential PET-MAD with D3 and another learned potential proposed poses from 208 starts and 48 further moves. DFT took a few steps in 13 trials, and went on to relax 5. The search was for the whole molecule, and didn't look for its reactions, whose products may lie much lower. Starts were put in contact, so a barrier may lie between the gas and a structure here.", "known_errors": "Against 16 measured energies of NH₃ and small organic molecules on Cu, Ag, Au and Pt, r²SCAN+rVV10 failed our check. It missed them by 0.22 eV on average (31% of their mean), always binding too strongly, and changes between like cases by 0.22 eV (42%). The other methods' errors in the energies were 11% in rev-vdW-DF2, 34% in vdW-DF2 and 55% in RPBE (4 cases). None of those adsorbates had Cl or Si. Against the RPA on its own structures, on Cu, Ru, Mo and TiN, r²SCAN+rVV10 bound molecules more strongly by 0.42 eV on average (44%, in 38 cases), and atoms and radicals by 0.45 eV (12%, in 17). rev-vdW-DF2 did so by 21% and 13%. In 70 random cases, two searches that were at least as thorough as this one differed by over 0.05 eV in five (by up to 1.2 eV, or about 50%), and in a sixth only one of them found a minimum with the molecule whole. So a lower structure is missed in a few per cent or more. In 25 cases, 1.3 to 2 times the area moved the energy by 0.02 eV on average (1%), and 0.19 at most. On ten metallic faces two more held layers moved CO's and O's energies by 0.06 eV on average (2%), and by 0.13 at most.", "adsorption_energy_eV": {"r²SCAN+rVV10": -0.56, "rev-vdW-DF2": -0.41, "vdW-DF2": -0.38}, "agreement": "The 3 functionals agree on the sign. They span 0.18 eV, or 32% of r²SCAN+rVV10's value.", "lower_product_from_another_start": {"about": "So in r²SCAN+rVV10 the whole adsorbate is at best metastable. The barrier to this wasn't calculated and may be high, and other products may lie lower.", "binding": "It is split into Cl3Si (bonded to the surface's Cu) and Cl (bonded to the surface's Cu). Within the adsorbate 1 Si–Cl bond opened.", "energy_from_the_same_zero_eV": {"r²SCAN+rVV10": -1.98, "rev-vdW-DF2": -1.51, "vdW-DF2": -0.96}}, "log10_of_the_desorption_rate_per_s": {"about": "Only an estimate, which takes the binding energy for the barrier. Its prefactor of 1e16 per second is assumed, and could be off by two or three powers of ten. Each 0.1 eV of error in the energy is about another, and r²SCAN+rVV10 mostly binds too strongly, so the true rate is probably higher, and may lie outside the range. A reaction may come first.", "150 °C": {"r²SCAN+rVV10": 9, "range_over_the_functionals": [9, 11]}, "300 °C": {"r²SCAN+rVV10": 11, "range_over_the_functionals": [11, 13]}}, "in_r²SCAN+rVV10": {"geometry": {"about": "A bond here is a distance within 0.4 Å of the sum of two covalent radii, or 0.3 Å with H.", "binding": "No atom of it is within bonding distance of the surface, and it has no ordinary hydrogen bond.", "pair_that_comes_nearest_to_a_bond_ang": {"adsorbate Cl to surface Cu": 3.08}, "height_of_its_lowest_Cl_over_the_outermost_Cu_ang": 3.03, "its_most_changed_bonds_free_and_adsorbed_ang": {"Si–Cl": [[2.022, 2.028], [2.022, 2.028], [2.022, 2.028], [2.022, 2.019]]}, "largest_move_in_the_slab_but_for_H_ang": {"Cu": 0.02}, "shortest_distance_to_its_periodic_images_ang": 6.91}, "parts_of_the_energy_eV": {"straining_the_slab": 0.0, "straining_the_adsorbate": 0.0, "joining_the_two_in_those_shapes": -0.56}, "rVV10's_term_within_the_whole_eV": -0.38, "bader_charges_e": {"net_on_the_adsorbate's_atoms": -0.05}, "dipole_of_the_free_adsorbate_debye": 0.0, "work_function_clean_and_covered_eV": [4.66, 4.19], "d_band_centre_of_the_clean_site_from_the_fermi_level_eV": {"Cu": -2.5}, "vibrations": {"about": "Harmonic and unscaled. The slab is fixed. Modes against the surface are rough, and those under 100 cm⁻¹ aren't listed.", "free_per_cm": [614, 611, 611, 416, 218, 218, 218, 145, 145], "adsorbed_per_cm": [616, 588, 587, 408, 214, 214, 209, 145, 143], "change_of_zero_point_energy_on_adsorption_eV": 0.0}, "structure": {"about": "In Å, from the slab's nearest atom, with z along the outward normal.", "cell_ang": [[10.07, 0.0, 0.0], [0.0, 10.07, 0.0], [0.0, 0.0, 26.0]], "adsorbate": ["Si 0.85 1.60 3.73", "Cl 0.33 -0.24 3.06", "Cl 2.71 2.07 3.08", "Cl -0.47 2.97 3.02", "Cl 0.82 1.61 5.75"], "nearest_atoms_of_the_slab": ["Cu 0.00 0.00 0.00", "Cu -0.01 2.53 -0.01", "Cu 2.52 2.52 0.00", "Cu -2.53 2.52 -0.02", "Cu 0.00 5.05 -0.02", "Cu 2.53 -0.01 -0.02", "Cu 0.00 -2.52 -0.02", "Cu 5.04 2.52 -0.02", "Cu -2.52 0.00 -0.02", "Cu -2.52 5.04 -0.02"]}}, "as_the_other_functionals_relaxed_it": {"rev-vdW-DF2": {"lattice_longer_by_percent": 1.3, "distance_from_its_Cl_to_Cu_ang": 3.23}, "vdW-DF2": {"lattice_longer_by_percent": 5.4, "distance_from_its_Cl_to_Cu_ang": 3.53}}, "orbital_levels_from_the_vacuum_eV": {"about": "An empty level within 1.2 eV of the vacuum is left out.", "r²SCAN+rVV10": {"free_adsorbate": {"highest_filled": -8.47, "lowest_empty": -1.39}}}, "runs_below": "They are those on the slab with its adsorbate, and any that ran out of memory. The references' had like inputs, and are left out with their warnings. The first steps were stopped after six on purpose, which the DFT code can call a failure.", "run_times": ["relaxations with a learned potential, and not DFT (69 atoms): 16 s on one shared H100.", "search for poses with the learned potential PET-MAD-S 1.6.0 and D3 (69 atoms): 474 s on 16 vCPUs (Intel Xeon).", "r²SCAN+rVV10 first steps from several poses in the DFT code, 4 runs (69 atoms): 659 to 2,480 s each on 8 vCPUs (AMD EPYC, Intel Xeon).", "r²SCAN+rVV10 relaxation, 3 runs (69 atoms): 131 to 1,229 s each on 8 vCPUs (Intel Xeon).", "r²SCAN+rVV10 forces at displaced structures, for vibrations, in the DFT code (69 atoms): 1,676 s on 8 vCPUs (AMD EPYC).", "r²SCAN+rVV10 single point, 2 runs (69 atoms): 206 to 398 s each on 16 vCPUs (AMD EPYC).", "rev-vdW-DF2 relaxation, 2 runs (69 atoms): 116 to 155 s each on 8 vCPUs (AMD EPYC).", "rev-vdW-DF2 single point, 2 runs (69 atoms): 83 to 84 s each on 16 vCPUs (Intel Xeon).", "vdW-DF2 relaxation, 2 runs (69 atoms): 243 to 311 s each on 8 vCPUs (AMD EPYC).", "vdW-DF2 single point, 2 runs (69 atoms): 63 to 68 s each on 16 vCPUs (AMD EPYC)."]}